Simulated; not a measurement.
{"formula": "Ba4SrFe3O12", "space_group": "Im-3m", "property": "relaxed structure and formation energy", "method": {"name": "r²SCAN+U (U = 2.5 eV on Fe)", "program": "dft", "known_error": "On oxides and halides with a U in our tests, it missed measured formation enthalpies by 0.03 eV per atom and volumes by 1% on average. Its competing phases and elements may have used any of our builds. Put on one zero, their energies agreed within 0.13 meV per atom in nine of ten, but about one magnetic run in fifty ended in another state."}, "notes": ["A learned potential took the relaxation's first steps, and DFT finished it. No distortion of lower symmetry was looked for, except any that an order of spins or orbitals brings, so the crystal may be unstable against one.", "The hull is built from a list of measured and predicted phases of these elements, in the same method. Most of those were relaxed by a learned potential and then loosely by DFT, which in a few left the potential's cell as it was.", "The energies of the metals with a U, and of O₂, F₂ and Cl₂, each have a shift that is fitted to measured formation enthalpies.", "The states at the Fermi level are averaged over about 0.1 eV.", "A label such as O1 counts that element's sites, in the structure's order.", "The formation energy is relative to bcc Ba, fcc Sr (ferromagnetic in r²SCAN, unlike the real metal; the moments lower that metal by about 8 meV per Sr atom), Fe's fitted energy and O₂'s fitted energy.", "Our list of phases has no other structure of this formula, so none was compared.", "r²SCAN+U can choose the wrong magnetic order, or give one to a crystal that really has none."], "caution": "Some of these results are doubtful; see the notes after them.", "values": {"formation_energy_eV_per_atom": -2.205, "energy_above_hull_meV_per_atom": 93, "band_gap_eV": 0.0, "states_at_fermi_level_per_eV_per_atom": 0.38, "unenhanced_sommerfeld_coefficient_mJ_per_K2_per_mol_of_atoms": 0.9, "density_g_per_cm3": 6.04, "volume_Å3_per_atom": 13.7, "magnetic_order": "ferromagnetic", "kind_of_order_is_decided_in_this_method": true, "net_moment_μB_per_formula_unit": 10.94, "dimensions_of_bonding": 3, "is_polar": false, "nearest_neighbours_Å": {"Fe–O": 1.77, "Sr–O": 2.32, "Ba–O": 2.89}, "neighbours": {"Ba": "12 O (6 at 2.89 and 6 at 2.91 Å) [BaO₁₂ cuboctahedron]", "Sr": "6 O at 2.32 Å [SrO₆ octahedron]", "Fe": "6 O (2 at 1.77 and 4 at 2.05 Å, the nearest two 180° apart) [FeO₆ octahedron, uneven bonds]", "O1": "2 Fe at 2.05 Å (180° apart) and 4 Ba at 2.89 Å", "O2": "1 Fe at 1.77 Å, 1 Sr at 2.32 Å and 4 Ba at 2.91 Å"}, "shortest_distances_of_other_pairs_Å": {"Ba–Sr": 3.54, "Ba–Fe": 3.54}, "lowest_mixture_of_other_formulas": [{"formula": "BaFeO3", "space_group": "R3m", "share_of_atoms": 0.5, "formation_energy_eV_per_atom": -2.208}, {"formula": "Sr2FeO4", "space_group": "I4/mmm", "share_of_atoms": 0.175, "formation_energy_eV_per_atom": -2.517, "structure_is_from": "the Materials Project"}, {"formula": "Ba2FeO4", "space_group": "I4/mmm", "share_of_atoms": 0.175, "formation_energy_eV_per_atom": -2.434, "structure_is_by_analogy": true}, {"formula": "BaO2", "space_group": "I4/mmm", "share_of_atoms": 0.15, "formation_energy_eV_per_atom": -2.186, "structure_is_from": "the Materials Project"}], "energy_above_that_mixture_meV_per_atom": 93}, "structure": {"cell": {"a": 8.183}, "sites": [["Ba", "8c", 0.25, 0.25, 0.25], ["Sr", "2a", 0, 0, 0], ["Fe", "6b", 0, 0.5, 0.5], ["O", "12d", 0.25, 0, 0.5], ["O", "12e", 0.2832, 0, 0]], "relaxed_in": "r²SCAN+U (U = 2.5 eV on Fe)", "before_relaxation": {"source": "a calculated one from the Alexandria database", "space_group": "Im-3m", "cell": {"a": 8.325}, "sites": [["Ba", "8c", 0.25, 0.25, 0.25], ["Sr", "2a", 0, 0, 0], ["Fe", "6b", 0, 0.5, 0.5], ["O", "12d", 0.25, 0, 0.5], ["O", "12e", 0.2814, 0, 0]]}}, "notes_on_the_results": {"notes": ["Through its 12 O, Ba shares faces with 6 Ba, 2 Sr and 6 Fe, and corners with 12 Ba. Through its 6 O, Sr shares faces with 8 Ba, and corners with 6 Fe. Through its 6 O, Fe shares faces with 8 Ba, and corners with 2 Sr and 4 Fe (Fe–O–Fe 180°).", "The Ba₂FeO₄ in the mixture lies 25 meV per atom below a measured form, which is in space group P2_1/c (COD 4318033).", "Occupations of the d shells' natural orbitals, out of 1 for each spin, with U = 2.5 eV on Fe: Fe, majority 1.00, 0.99 × 2, 0.90, 0.72 and minority 0.38, 0.25, 0.22 × 2, 0.16.", "The electrons with a U may settle in several states, and this is the lowest that a search found in this cell.", "The crystal comes out as a metal with its U, which suits insulators: a U favours moments, and an order of charges or orbitals that would open a gap can be missed."]}, "run_times": {"relaxation_and_ground_state": ["The learned potential PET-OMat, first guess at the structure, which DFT may not use (20 atoms): 15 s on 4 vCPUs (AMD EPYC).", "r²SCAN+U single point, 16 runs (20 atoms, spin-polarised): from 11 s (4×4×4 k-mesh, light settings) to 54 s (5×5×5 k-mesh, light settings) on 4 vCPUs, summing to 5.0 min.", "r²SCAN+U single point, 9 runs (spin-polarised): from 11 s (40 atoms, 54 k-points, light settings) to 62 s (80 atoms, 100 k-points) on 16 vCPUs, summing to 4.5 min.", "r²SCAN+U search for the lowest filling of the orbitals, 2 runs (20 atoms, 2×2×2 k-mesh, spin-polarised, light settings): 7 to 54 s each on 4 vCPUs.", "r²SCAN+U relaxation, 3 runs (spin-polarised, 5 steps): from 15 s (20 atoms, 6×6×6 k-mesh) to 2.4 min (80 atoms, 75 k-points) on 16 vCPUs, summing to 3.6 min.", "r²SCAN+U single point (20 atoms, 5×5×5 k-mesh, light settings): 10 s on 4 vCPUs (Intel Xeon).", "r²SCAN+U single point with band energies, 2 runs (20 atoms, 7×7×7 k-mesh, spin-polarised): 17 s (bands at 50 k-points) and 22 s (bands at 2 k-points) on 16 vCPUs.", "Together these used 2.7 vCPU-hours."]}}